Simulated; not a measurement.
{"formula": "La3Ag9Al2", "space_group": "Immm", "property": "orbital make-up of the electronic states", "method": {"name": "r²SCAN, with Löwdin's projections of the states", "program": "our DFT code", "known_error": "In our tests on 61 crystals, our DFT code and VASP agreed within 0.05 eV on a centre and 1 point on a share nine times in ten, but another choice of orbitals often changes a share by 10 to 60% of itself, and typically moves a centre by 0.1 eV, or by 0.3 for an early metal's d and 0.7 for a metal's p."}, "notes": ["Our DFT code projects the states on free atoms' orbitals, made orthogonal by Löwdin's method, and our own script averages over energy, so counts and shares are approximate.", "A shell's centre is the mean energy of the middle 80% of its filled states, over all its element's atoms, and its marks are the means around their 10% and 90% points. Its count includes its share of the bonds, so a formally empty shell has one too.", "Energies are from the Fermi level, and states are counted down to −12 eV, or −17 for La 5d and Al 3p. A shell may have gaps between its marks, so its centre is a mean and needn't be a level. Weight in a distant band can pull a mark far out, and the centre too.", "Densities of states are of both spins, and are converged to about 5%, except beside narrow peaks and in dips. Those at the Fermi level are averaged over about 0.1 eV, so beside a steep edge they take in its tail.", "The rest of the states lies in shells that aren't named, such as most elements' outer s, or in no orbital, as between the atoms. Most metals' empty p shells aren't projected on, so their neighbours' counts and shares take in part of that weight.", "The d shell of La is wide enough to take in part of the neighbours' states, so its weight in the filled states and at the Fermi level can be too high.", "The f shell of La is empty in the free atom, so its count is mixed in from other states, and its weight in the filled states and at the Fermi level depends much on the projection."], "structure": {"cell": {"a": 4.656, "b": 9.916, "c": 13.218}, "sites": [["La", "2a", 0, 0, 0], ["La", "4i", 0, 0, 0.3028], ["Ag", "2d", 0.5, 0, 0.5], ["Ag", "8l", 0, 0.2801, 0.1235], ["Ag", "8l", 0, 0.3597, 0.3342], ["Al", "4h", 0, 0.206, 0.5]], "relaxed_in": "r²SCAN", "starting_structure": "a calculated one from the Alexandria database"}, "values": {"filled_shells": {"La 5d": {"electrons_per_atom": 2.3, "centre_eV": -2.2, "lower_mark_eV": -5.7, "upper_mark_eV": -0.2}, "La 4f": {"electrons_per_atom": 0.2, "centre_eV": -1.86, "lower_mark_eV": -5.5, "upper_mark_eV": -0.1}, "Ag 4d": {"electrons_per_atom": 9.8, "centre_eV": -5.12, "lower_mark_eV": -6.1, "upper_mark_eV": -4.0}, "Al 3p": {"electrons_per_atom": 2.5, "centre_eV": -2.71, "lower_mark_eV": -6.0, "upper_mark_eV": -0.4}}, "states_at_the_fermi_level_per_eV_per_atom": 0.55, "mean_states_per_eV_per_atom_in_ranges_from_the_fermi_level": {"−1.5 to 0 eV": 0.43, "−0.3 to 0 eV": 0.5, "0 to 0.3 eV": 0.6, "0 to 1.5 eV": 0.69}, "shares_at_the_fermi_level_percent": {"La 5d": 43, "Al 3p": 17, "Ag 4d": 5, "La 4f": 5, "the rest": 30}, "states_at_the_fermi_level_per_eV_per_atom_of_its_element": {"La 5d": 1.1, "La 4f": 0.12, "Ag 4d": 0.046, "Al 3p": 0.66}}, "ground_state": {"method": "r²SCAN", "program": "our DFT code", "energy_above_hull_meV_per_atom": 68, "magnetic_order": "none"}, "notes_on_the_results": {"notes": ["Within 1.5 eV of the Fermi level the density of states, per eV and atom and averaged over about 0.1 eV, is highest (1.87) at the upper end of that range. Within 1.5 eV of the Fermi level it is lowest (0.31) at −0.95 eV."]}, "run_times": {"this_property": ["Our DFT code, r²SCAN single point with density of states (14 atoms, 9×9×9 k-mesh, 16×16×16 k-mesh for the density of states): 3.5 min on 16 vCPUs (Intel Xeon)."]}}